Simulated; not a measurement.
{"fragment": "SiI", "formula": "SiI", "face": "C54-TiSi₂(131)", "about": "Part of a network of reactions for the thermal atomic layer deposition of TiSi2 on itself. The slab was cut from the crystal at rev-vdW-DF2's lattice (a = 4.805, b = 8.267, c = 8.541 Å), and is 7.5 Å thick, with its lowest 50% of atoms held and Si and Ti outermost. In rev-vdW-DF2 its surface energy is 10% above that of the lowest face that was tried, (111), at chemical potentials midway between those of the film's equilibria with its two neighbouring solids. In rev-vdW-DF2's tests of this slab with Cl, CO and an adatom, a finer k-mesh than the energies' moved an energy of adsorption by up to 0.01 eV (0.8%), a wider cell (where the site was the same) by 0.008 eV (0.5%), and more held layers by 0.01 eV (0.7%), where the percentages are of those energies' mean size. By rev-vdW-DF2's static energies this ending would take up more Si even at the film's Si-poor limit, so a lone fragment here binds to a face that would probably be partly covered. The film is taken to be this form of the crystal, though it may grow in another, or be amorphous.", "method": "Plane-wave PAW DFT. rev-vdW-DF2 made the structures and vibrations, from starts that learned potentials proposed, and r²SCAN+rVV10, optB88-vdW and RPBE are single points on those structures. optB88-vdW is close kin to rev-vdW-DF2, so their agreement shows little, and RPBE has no dispersion, so it binds large fragments too weakly. A star marks what is adsorbed. Each fragment is alone in its cell on a clean face, where a film that grows is crowded and rough. Energies are electronic, with no zero-point energy unless they say so. The slab is Ti24Si48, with its lowest 36 atoms held, in a cell of 1.11 nm² by 25 Å, with a dipole correction. Its k-mesh is 2×2 shifted for structures and 3×3 shifted for energies, which are extrapolated from a Gaussian smearing of 0.2 eV. Each energy had a search for lower electronic states. rev-vdW-DF2's also tested for a magnet, and the other methods have spin only where it found one. Free molecules and solids were relaxed in rev-vdW-DF2 too, in cells and meshes of their own, and each method has one cutoff for them and the slab. Atoms count as bonded within 1.22 times the sum of their covalent radii plus 0.1 Å, and hollows of different stacking aren't told apart. Wavenumbers are with the slab held still, so by the reduced mass the stretch of a bond to one of its atoms is too low, by up to about half where that atom is much the lighter.", "search": "The learned potential PET-MAD relaxed 40 starts, which were made by docking it at random sites. It then tried 16 changes to the lowest. Another learned potential relaxed 48 more starts. DFT relaxed 6 of the proposed structures. Its state came from none of those searches' starts, but from a second search or a saddle's descent.", "known_errors": ["Against 9 binding energies of H, O and small molecules on Ru, Rh and Ir, derived from measurements, the mean absolute error was 0.33 eV (29% of the mean size) in rev-vdW-DF2, 0.49 (43%) in r²SCAN+rVV10, 0.33 (29%) in optB88-vdW and 0.29 (25%) in RPBE. In rev-vdW-DF2, all of them were too strong. RPBE's error is mostly that of NH₃ and two alkanes, which it binds too weakly or not at all. In rev-vdW-DF2, 7 differences between them of over 0.2 eV (0.61 on average) were 25% off, and 100% had the right sign. So rev-vdW-DF2 missed our pass mark (0.2 eV and 25%, with differences under 50% off and 85% right in sign). Trends between faces are barely tested. No measured case had a halogen, a precursor or a large ligand, or was on Mo or a compound.", "A random 75 early fragments were searched again, about three times as hard and from another seed. In rev-vdW-DF2 that found a state over 0.1 eV lower (3% of a mean formation energy) in 6 of them, by at most 0.8 eV. The larger ones among them had had about 50 to 65 starts on PET-MAD, where later ones have 112."], "first_starts_that_became_something_else_on_PET-MAD": {"I* + Si*": 30}, "formation_energy_eV": {"reaction": "SiH4(g) + HI(g) → SiI* + 2.5 H2(g)", "rev-vdW-DF2": -2.4, "r²SCAN+rVV10": -2.43, "optB88-vdW": -2.31, "RPBE": -1.73, "range": "0.70 eV, 32% of their mean size (0.12 eV without RPBE)", "signs": "agree"}, "in_rev-vdW-DF2": {"bonded": "Si to 3 Si and 2 Ti; I to 1 Ti", "bonds_to_the_slab_Å": {"Si1–Si(s)": [2.39, 2.41, 2.63], "Si1–Ti(s)": [2.67, 2.95], "I2–Ti(s)": [2.76]}, "own_bonds_Å": {"Si1–I2": 2.85}, "bader_charge_e": -0.51, "bader_charges_e": {"Si1": -0.1, "I2": -0.41}, "work_function_eV": {"clean": 4.38, "with_it": 4.69}, "d_band_centre_of_the_bonded_atoms_when_clean_eV": 0.95, "largest_move_of_a_slab_atom_Å": 0.13, "wavenumbers_cm-1": "21 34 107 189 242 279", "poses_and_their_eV_above_it_on_the_structures_mesh": [["Si to 3 Si and 2 Ti; I to 1 Ti", 0.0], ["Si to 2 Si and 2 Ti; I to 1 Ti", 0.67], ["Si to 1 Si and 2 Ti; I to 1 Ti", 0.76], ["Si to 3 Si and 1 Ti", 1.08]], "structure_Å": "Si1 0.00 0.00 1.20; I2 -1.20 -2.06 2.76; Si(s) 0.82 -1.22 -0.68; Si(s) -1.98 0.08 -0.53; Si(s) -0.32 2.01 -0.09; Ti(s) 2.25 0.81 0.00; Ti(s) -1.36 -2.34 0.02"}, "doubts": ["Some of these results are doubtful; see the notes after them."], "notes_on_the_results": {"doubts": ["In DFT 2 of its 6 starts didn't stay whole, and the lowest of those became I* + Si*, so this minimum may be a high and short-lived one, whose energy is no guide to how strongly the face binds it."]}, "run_times": ["a search for a fragment's poses with the learned potential PET-MAD (74 atoms): 227 s on 16 vCPUs (Intel Xeon).", "relaxations with a learned potential, and not DFT (74 atoms): 8 s on one shared H100.", "rev-vdW-DF2 relaxation of a slab, 7 runs (72 to 74 atoms): 31 to 182 s each on 16 vCPUs (AMD EPYC, Intel Xeon).", "rev-vdW-DF2 single point on a slab, with a search for lower electronic states, 3 runs (72 to 74 atoms): 14 to 344 s each on 16 vCPUs (AMD EPYC, Intel Xeon).", "r²SCAN+rVV10 single point on a slab, with a search for lower electronic states, 2 runs (72 to 74 atoms): 104 to 189 s each on 16 vCPUs (AMD EPYC, Intel Xeon).", "optB88-vdW single point on a slab, with a search for lower electronic states, 2 runs (72 to 74 atoms): 31 to 66 s each on 16 vCPUs (AMD EPYC, Intel Xeon).", "RPBE single point on a slab, with a search for lower electronic states, 2 runs (72 to 74 atoms): 32 to 40 s each on 16 vCPUs (AMD EPYC, Intel Xeon).", "rev-vdW-DF2 force constants of an adsorbate by finite differences in the DFT code (74 atoms): 163 s on 16 vCPUs (Intel Xeon)."]}